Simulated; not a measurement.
{"formula": "Ir", "space_group": "Fm-3m", "property": "dilute substitutional solute", "of": {"solute": "Ga"}, "method": {"name": "r²SCAN supercell, relaxed in a fixed cell and corrected for its strain", "program": "dft", "known_error": "In pure non-magnetic metals, plain r²SCAN missed 22 measured heats of solution by 0.13 eV on average and up to 0.5, 32 changes of volume by 0.6 Å³ and up to 3.8, with transition metals' the worst, and 18 bindings with a vacancy by 0.07 eV and up to 0.2, and all three heats at saturation were 0.3 to 0.7 eV too high."}, "notes": ["One atom of Ga took the place of one of Ir in a supercell of 48 atoms that repeats every 9.4 Å, and the atoms were relaxed in the fixed cell.", "No site between the atoms was calculated. Each relaxation kept its starting symmetry, so a lower form with less would have been missed. Zero-point motion and the entropy of vibrations are left out.", "The values leave out spin–orbit coupling."], "caution": "The crystal's structure or ground state is in some doubt; see the notes after the results.", "structure": {"cell": {"a": 3.844}, "sites": [["Ir", "4a", 0, 0, 0]], "relaxed_in": "r²SCAN", "starting_structure": "a measured one from the Crystallography Open Database"}, "values": {"replaces": "Ir", "heat_of_solution_from_its_element_eV": -0.47, "heat_of_solution_at_saturation_eV": 0.39, "change_of_volume_Å3_per_solute_atom": -0.1, "strongest_binding_with_a_neighbouring_vacancy_eV": 0.0}, "ground_state": {"method": "r²SCAN", "program": "dft", "energy_above_hull_meV_per_atom": 0, "magnetic_order": "none"}, "notes_on_the_results": {"notes": ["Its heat of solution is −0.47 eV, counted from α-Ga (space group Cmce), so dissolving it gives off heat. At saturation the heat is 0.39 eV, with a chemical potential, counted from the element at 0 K, of −0.86 eV for Ga, in equilibrium with solid IrGa from the Materials Project. The higher that is, the less dissolves.", "Relaxing moves the nearest atoms: 12 Ir by under 0.01 Å on average. By the cell's stress and the host's bulk modulus, each atom of Ga would hardly change the crystal's volume, by −0.1 Å³. No moment was put on the solute.", "Its binding energy with a vacancy of Ir at 2.72 Å is 0.00 eV, which is too little to tell from none. There the Ga moves 0.16 Å towards the empty site. That is counted from the solute and the vacancy in cells of their own, with every cell corrected for its strain.", "The remaining notes are on the crystal's structure and ground state.", "Learned potentials relaxed some other structures of this formula and put them higher, and DFT didn't calculate them, so one may still be lower."]}, "run_times": {"this_property": ["Choice of a supercell: 4 s on 16 vCPUs (AMD EPYC).", "r²SCAN single point, 3 runs (1 atom, 10,368 k-points): 27 to 28 s each on 4 vCPUs (AMD EPYC), summing to 82 s.", "r²SCAN single point, 6 runs: from 52 s (47 atoms, 3×3×3 k-mesh, spin-polarised) to 4.3 min (47 atoms, 6×6×6 k-mesh) on 16 vCPUs (AMD EPYC), summing to 14 min.", "r²SCAN relaxation in a fixed cell, 6 runs (3×3×3 k-mesh): from 30 s to 78 s (both of those: 47 atoms, 5 steps) on 16 vCPUs (AMD EPYC), summing to 4.4 min.", "Together these used 5.0 vCPU-hours.", "Its runs, timed or not, include those on the perfect crystal, but not any shared ones behind its elements' energies and its competing phases."]}}